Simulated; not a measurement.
{"formula": "Sc3Ru3Ga2B", "space_group": "P-62m", "property": "Mössbauer parameters", "of": {"nucleus": "99Ru"}, "method": {"name": "r²SCAN", "program": "dft", "known_error": "In our tests its isomer shifts missed 11 measured ones by 0.06 mm/s on average, of a range of 1.9."}, "notes": ["The parameters are for atoms at rest. Velocities are for the γ ray of 89.4 keV. The coupling is eQVzz, for the excited level's tabulated quadrupole moment Q of +231 mb (Stone, IAEA, INDC(NDS)-0833, 2021).", "The isomer shift is against Ru metal, from the density at the nucleus by a straight line that is fitted to the measured shifts of 11 sites. Four of those are complex ions, which we calculated in salts of our own choice. We haven't compared this nucleus's calculated couplings with measured ones."], "values": {"sites": {"Ru": {"isomer_shift_mm_per_s": -0.26, "quadrupole_coupling_mm_per_s": -0.47, "Vzz_1e21_V_per_m2": -6.05, "asymmetry": 0.46, "Vzz_axis": "at right angles to c"}}}, "structure": {"cell": {"a": 6.957, "c": 3.217}, "sites": [["Sc", "3f", 0.3655, 0, 0], ["Ru", "3g", 0.7624, 0, 0.5], ["Ga", "2d", "1/3", "2/3", 0.5], ["B", "1a", 0, 0, 0]], "relaxed_in": "r²SCAN", "starting_structure": "a calculated one from the Alexandria database"}, "ground_state": {"method": "r²SCAN", "program": "dft", "energy_above_hull_meV_per_atom": 0, "magnetic_order": "none"}, "notes_on_the_results": {"notes": ["By Löwdin's projections, Ru's d orbitals hold 7.34 electrons, and dxy + dx²−y² − (dxz + dyz)/2 − dz² is +0.07, with z along the axis of Vzz. These counts move charge from anions to cations, so they compare only between sites with like neighbours, and to about 0.03 electron. A positive imbalance makes Vzz more positive, but uneven p orbitals, which aren't counted, often outweigh it."]}, "run_times": {"this_property": ["r²SCAN single point with electric field gradients (9 atoms, 3,600 k-points): 15 s on 16 vCPUs (AMD EPYC).", "r²SCAN single point with electric field gradients (9 atoms, 1,620 k-points): 40 s on 4 vCPUs (AMD EPYC).", "r²SCAN single point (9 atoms, 735 k-points): 27 s on 4 vCPUs (AMD EPYC).", "Together these used 8.5 vCPU-minutes."]}}